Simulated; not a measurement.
{"formula": "Rb2KTlCl6", "space_group": "P2_1/c", "property": "relaxed structure and formation energy", "method": {"name": "r²SCAN+rVV10", "program": "dft"}, "notes": ["A learned potential took the relaxation's first steps, and DFT finished it. No distortion of lower symmetry was looked for, except any that an order of spins or orbitals brings, so the crystal may be unstable against one.", "The values with spin–orbit coupling rest on a further run, with no atom moved. All the others leave it out.", "The hull is built from a list of measured and predicted phases of these elements, in the same method. Most of those were relaxed by a learned potential and then loosely by DFT, which in a few left the potential's cell as it was.", "Without spin–orbit coupling, which lowers free atoms of Tl, Pb, Bi and Po, the cohesive energy is too high.", "A label such as Cl1 counts that element's sites, in the structure's order.", "The formation energy is relative to bcc Rb, bcc K, hcp Tl and Cl₂ molecules.", "The gap of a halide in r²SCAN+rVV10 is typically 25 to 35% too narrow, by our tests."], "values": {"formation_energy_eV_per_atom": -1.804, "energy_above_hull_meV_per_atom": 15, "cohesive_energy_eV_per_atom": 3.08, "band_gap_eV": 3.06, "gap_is_direct": false, "least_direct_gap_eV": 3.16, "density_g_per_cm3": 3.34, "volume_Å3_per_atom": 31.18, "magnetic_order": "none", "formation_energy_with_spin_orbit_eV_per_atom": -1.795, "band_gap_with_spin_orbit_eV": 3.06, "least_direct_gap_with_spin_orbit_eV": 3.16, "dimensions_of_bonding": 3, "is_polar": false, "nearest_neighbours_Å": {"Tl–Cl": 2.59, "K–Cl": 2.99, "Rb–Cl": 3.26}, "neighbours": {"Rb": "8 Cl at 3.26 to 3.71 Å [1 more Cl at 4.26 Å]", "K": "6 Cl (2 at 2.99, 2 at 3.03 and 2 at 3.04 Å) [KCl₆ octahedron, angles 87 to 93°]", "Tl": "6 Cl (2 at 2.59, 2 at 2.60 and 2 at 2.62 Å) [TlCl₆ octahedron]", "Cl1": "1 Tl at 2.60 Å, 1 K at 3.04 Å and 3 Rb (1 at 3.26, 1 at 3.50 and 1 at 3.71 Å)", "Cl2": "1 Tl at 2.62 Å, 1 K at 3.03 Å and 3 Rb (1 at 3.32, 1 at 3.50 and 1 at 3.69 Å)", "Cl3": "1 Tl at 2.59 Å, 1 K at 2.99 Å and 2 Rb at 3.27 Å"}, "lowest_mixture_of_other_formulas": [{"formula": "Rb3TlCl6", "space_group": "P2_1/c", "share_of_atoms": 0.667, "formation_energy_eV_per_atom": -1.826, "structure_is_from": "the Materials Project"}, {"formula": "K3TlCl6", "space_group": "P2_1/c", "share_of_atoms": 0.333, "formation_energy_eV_per_atom": -1.805, "structure_is_by_analogy": true}], "energy_above_that_mixture_meV_per_atom": 15}, "structure": {"cell": {"a": 7.334, "b": 7.919, "c": 12.982, "beta": 124.19}, "sites": [["Rb", "4e", 0.2235, 0.0797, 0.7525], ["K", "2a", 0, 0, 0], ["Tl", "2d", 0.5, 0, 0.5], ["Cl", "4e", 0.1599, 0.1731, 0.4535], ["Cl", "4e", 0.2809, 0.717, 0.449], ["Cl", "4e", 0.3676, 0.0252, 0.2692]], "relaxed_in": "r²SCAN+rVV10", "before_relaxation": {"source": "a calculated one from the Alexandria database", "space_group": "P2_1/c", "cell": {"a": 7.66, "b": 8.053, "c": 13.358, "beta": 124.77}, "sites": [["Rb", "4e", 0.2259, 0.0687, 0.7488], ["K", "2a", 0, 0, 0], ["Tl", "2d", 0.5, 0, 0.5], ["Cl", "4e", 0.1738, 0.1807, 0.4522], ["Cl", "4e", 0.2674, 0.7258, 0.4421], ["Cl", "4e", 0.3746, 0.0343, 0.2719]]}}, "notes_on_the_results": {"notes": ["Another structure of this formula, one from the Materials Project in space group Fm-3m, lies 43 meV per atom above the crystal.", "No moments survive from a start with parallel spins.", "The band gap is indirect, from the zone-boundary point k = (0, 0.5, 0.5) to Γ. The least direct gap lies at Γ. Here k is in the reciprocal axes of the conventional cell."], "on_the_method": {"known_error": "On compounds with a large volume per atom in our tests, it missed measured formation enthalpies by 0.06 eV per atom and volumes by 1.7% on average. Its competing phases and elements may have used any of our builds. Put on one zero, their energies agreed within 0.13 meV per atom in nine of ten, but about one magnetic run in fifty ended in another state."}}, "run_times": {"relaxation_and_ground_state": ["The learned potential PET-MAD, first guess at the structure, which DFT may not use (20 atoms): 11 s on 4 vCPUs (AMD EPYC).", "r²SCAN+rVV10 single point, 2 runs (20 atoms): 8 s (18 k-points, spin-polarised) and 16 s (72 k-points) on 16 vCPUs (Intel Xeon).", "r²SCAN+rVV10 single point (20 atoms, 12 k-points): 17 s on 4 vCPUs (Intel Xeon).", "r²SCAN+rVV10 relaxation (20 atoms, 18 k-points, 6 steps): 20 s on 16 vCPUs (Intel Xeon).", "r²SCAN+rVV10 single point with band energies, 2 runs (20 atoms, 18 k-points): 12 s (bands at 34 k-points) and 26 s (bands at 69 k-points) on 16 vCPUs (Intel Xeon).", "r²SCAN+rVV10+SOC single point with band energies (20 atoms, 12 k-points, bands at 12 k-points): 35 s on 16 vCPUs (Intel Xeon).", "Together these used 33 vCPU-minutes."]}}